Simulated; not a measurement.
{"material": "amorphous Al₇₁Ti₂₉ oxide", "nominal_atomic_percent": {"Al": 26.84, "O": 62.19, "Ti": 10.96}, "how_its_cells_were_made": "The learned potential PET-MAD-S 1.6 cooled 6 melts of about 100 atoms (starting temperature 3000 to 3600 K) at 65 to 79 K/ps, with its pressure corrected to DFT's, to 45% of their starting temperature, and then to 300 K in a few ps. VASP, in r²SCAN+rVV10 without spin, then relaxed each glass's atoms and volume at 0 K. Springs kept the hot anions from pairing. So fast a quench leaves more disorder than a real glass has, and the composition may really crystallise or unmix.", "cell": "Number 3 of 6. One cell's values scatter about the glass's.", "atoms_in_the_cell": {"Al": 26, "O": 61, "Ti": 11}, "structure": {"method": "A learned potential's quench, last relaxed in r²SCAN+rVV10 by our DFT code.", "cubic_cell_side_angstrom": 10.258, "positions_angstrom": {"Al": [[5.86, 6.25, 9.08], [7.27, 4.02, 6.91], [4.88, 9.15, 3.93], [4.64, 3.91, 8.4], [4.56, 7.94, 6.47], [8.56, 6.67, 7.59], [1.72, 1.92, 9.91], [8.54, 5.9, 0.17], [2.91, 0.04, 5.22], [2.91, 10.11, 8.23], [5.65, 9.22, 9.01], [2.36, 5.61, 7.73], [0.37, 8.93, 4.22], [1.31, 1.89, 4.0], [6.73, 1.67, 8.84], [3.33, 9.8, 0.92], [0.11, 8.86, 7.23], [8.35, 6.9, 4.59], [2.06, 6.97, 5.57], [7.51, 2.54, 4.36], [10.13, 4.43, 5.93], [9.64, 4.08, 3.49], [9.53, 3.16, 8.67], [6.31, 7.21, 2.19], [4.48, 5.42, 1.09], [2.08, 2.66, 7.05]], "O": [[7.92, 2.73, 8.03], [0.07, 1.75, 2.63], [9.7, 4.58, 9.73], [10.18, 6.72, 0.66], [6.4, 1.81, 2.97], [10.15, 1.88, 9.85], [6.63, 0.07, 8.0], [7.64, 6.59, 9.06], [1.74, 6.11, 9.28], [3.32, 8.35, 4.7], [5.42, 7.74, 8.11], [2.62, 2.45, 2.84], [6.03, 4.86, 7.82], [5.61, 6.77, 0.59], [1.35, 0.09, 4.21], [8.58, 10.12, 1.92], [4.37, 5.18, 9.57], [1.41, 9.23, 8.4], [6.96, 6.32, 3.69], [7.18, 1.72, 0.35], [9.51, 5.58, 4.49], [5.08, 3.77, 1.69], [3.08, 7.04, 7.03], [2.08, 3.56, 10.2], [3.63, 9.7, 6.74], [5.17, 2.33, 8.67], [3.79, 8.92, 2.4], [9.01, 8.38, 3.78], [5.05, 6.32, 5.67], [6.53, 9.39, 0.23], [8.06, 3.58, 2.83], [0.82, 8.23, 5.74], [4.03, 9.75, 9.51], [9.17, 9.97, 6.72], [9.1, 3.09, 5.02], [6.25, 8.94, 2.79], [2.3, 1.72, 5.62], [4.69, 6.43, 2.81], [2.73, 5.57, 1.6], [6.55, 3.82, 5.28], [9.94, 7.51, 8.24], [3.15, 4.03, 7.45], [8.01, 7.11, 1.5], [4.6, 0.84, 1.46], [4.02, 4.08, 4.05], [7.3, 0.99, 5.28], [0.97, 8.09, 2.77], [8.73, 5.01, 7.01], [2.44, 8.13, 0.63], [1.06, 3.68, 4.45], [8.04, 7.58, 6.19], [0.51, 4.48, 2.15], [2.23, 6.15, 4.01], [1.87, 0.62, 0.8], [0.44, 3.24, 7.33], [7.34, 4.63, 0.48], [4.25, 0.59, 4.14], [5.79, 8.9, 5.49], [2.36, 1.51, 8.36], [10.19, 9.18, 0.45], [1.16, 5.6, 6.43]], "Ti": [[9.44, 8.19, 1.84], [6.86, 3.26, 1.44], [2.39, 4.44, 3.29], [6.72, 0.15, 1.63], [10.09, 0.78, 1.16], [4.42, 1.98, 2.84], [1.08, 4.93, 0.46], [7.39, 9.82, 6.25], [2.78, 7.41, 2.57], [1.03, 7.83, 9.73], [5.47, 5.3, 4.4]]}}, "density": {"method": "The volume that VASP's r²SCAN+rVV10 gave after the learned potential's quench.", "known_error": "It was 4% from the measured density (root mean square) in 45 oxide glasses and dense films.", "g_per_cm3": 3.39}, "thermal_conductivity": {"method": "Calculated by the harmonic theory of Allen and Feldman, in r²SCAN+rVV10 without spin, by our plane-wave PAW DFT code. That relaxed the cell's atoms again at its volume, to 0.003 eV/Å, and found its force constants by perturbation theory, at 500 eV and Γ. They were interpolated to 4×4×4 wavevectors, with the long-ranged forces of the Born charges. A mode's diffusivity sums its couplings to the others by the heat flux, and we gave that sum's delta function a Gaussian's standard deviation of 1.5 meV, which is four spacings of the lower half of the modes. The modes have Bose–Einstein statistics, and the structure is frozen at every temperature. Anharmonicity, the long free paths of sound waves, any electrons' heat and a film's interfaces are left out.", "known_error": "It usually reads low, and it failed its check on films. For about 55 bulk oxide glasses at room temperature, it gave a median 0.8 of the measured value, and 0.65 to 1.1 for eight in ten. About a quarter of those were measured as diffusivities, which we multiplied by our own heat capacities. For 19 oxide and nitride films the median was 0.8 too, but that range was 0.5 to 1.6, and it predicted the changes between one laboratory's films no better than assuming none. In–Zn and In–Ga–Zn oxides read 0.45 to 0.75, and no oxide of Hf or Zr could be checked. Other temperatures are nearly unchecked, and the cold values can be much lower still, as Si₃N₄'s was at 100 K.", "cautions": ["Some of these results are doubtful; see the notes after them."], "at_300_k_w_per_m_k": 1.38, "along_x_y_and_z_at_300_k_w_per_m_k": [1.35, 1.39, 1.41], "by_temperature_w_per_m_k": {"100 K": 0.551, "150 K": 0.856, "200 K": 1.09, "250 K": 1.26, "300 K": 1.38, "400 K": 1.54, "500 K": 1.64, "600 K": 1.69}, "notes_on_the_results": {"cautions": ["In this cell, halving or doubling the Gaussian changes the value at 100 K by 11%."]}}, "dielectric_response": {"method": "Perturbation theory in r²SCAN+rVV10 by our DFT code, on a shifted 2×2×2 mesh, with the ions' part from the harmonic modes at Γ. One soft mode can dominate that part in a cell.", "known_error": "These weren't themselves checked against measurements. In 356 oxide cells both constants were a median 2% above those of a method in VASP, whose static constant erred by about 25% against measured oxides. That one was 1.6 to 1.8 times too high for five of nine films with much La or Zr, and only 0.4 to 0.6 of the four highest measured constants, those of Nb₂O₅, SrTa₂O₆, LaLuO₃ and a bismuth borate.", "electronic_dielectric_constant": 3.57, "static_dielectric_constant": 12.9, "mean_born_charges_e": {"Al": 2.99, "O": -2.06, "Ti": 4.36}}, "run_times": ["r²SCAN+rVV10 relaxation, perturbation theory with a field and Allen–Feldman sums in our DFT code (98 atoms): 346 s on 16 vCPUs (AMD EPYC)."]}